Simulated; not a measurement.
{"formula": "Mn2Ga", "space_group": "I4/mmm", "property": "relaxed structure and formation energy", "method": {"name": "r²SCAN", "program": "dft", "known_error": "On magnetic metals in our tests, it missed measured formation enthalpies by 0.08 eV per atom and volumes by 2% on average. Its competing phases and elements may have used one too. Put on one zero, their energies agreed within 0.13 meV per atom in nine of ten, but about one magnetic run in fifty ended in another state."}, "notes": ["A learned potential took the relaxation's first steps, and DFT finished it. No distortion of lower symmetry was looked for, except any that an order of spins or orbitals brings, so the crystal may be unstable against one.", "The hull is built from a list of measured and predicted phases of these elements, in the same method. Most of those were relaxed by a learned potential and then loosely by DFT, which in a few left the potential's cell as it was.", "In our tests the cohesive energies of 22 transition metals missed by 0.4 eV per atom on average, and a compound carries its elements' errors in proportion.", "The states at the Fermi level are averaged over about 0.1 eV.", "The formation energy is relative to antiferromagnetic δ-Mn (lower in r²SCAN than its usual form) and α-Ga.", "r²SCAN can give a metal moments that are too large, or that the real one lacks, and can choose the wrong order.", "r²SCAN's large moments on Mn made several metals' volumes over 5% too large in our tests."], "values": {"formation_energy_eV_per_atom": -0.142, "energy_above_hull_meV_per_atom": 51, "cohesive_energy_eV_per_atom": 3.24, "band_gap_eV": 0.0, "states_at_fermi_level_per_eV_per_atom": 0.82, "unenhanced_sommerfeld_coefficient_mJ_per_K2_per_mol_of_atoms": 1.93, "density_g_per_cm3": 6.85, "volume_Å3_per_atom": 14.51, "magnetic_order": "antiferromagnetic", "kind_of_order_is_decided_in_this_method": true, "net_moment_μB_per_formula_unit": 0.0, "dimensions_of_bonding": 3, "is_polar": false, "nearest_neighbours_Å": {"Mn–Ga": 2.69, "Mn–Mn": 2.69}, "neighbours": {"Mn": "8 Mn (4 at 2.69 and 4 at 2.87 Å) and 4 Ga at 2.69 Å [cuboctahedron]", "Ga": "8 Mn at 2.69 Å and 4 Ga at 2.87 Å [cuboctahedron]"}, "lowest_mixture_of_other_formulas": [{"formula": "Mn3Ga", "space_group": "I4/mmm", "share_of_atoms": 0.667, "formation_energy_eV_per_atom": -0.172, "structure_is_from": "the Materials Project"}, {"formula": "MnGa", "space_group": "P4/mmm", "share_of_atoms": 0.333, "formation_energy_eV_per_atom": -0.236, "structure_is_from": "the Materials Project"}], "energy_above_that_mixture_meV_per_atom": 51}, "measured": ["Measured on Mn2Ga (tetragonal DO22, I4/mmm): Sommerfeld coefficient 5.33 mJ/(K²·mol of atoms) (polycrystal, fit below 5 K; sample contains unknown impurity, low-temperature specific heat).", "Measured on Mn2Ga (tetragonal DO22, I4/mmm): band gap 0 eV (a metal, no gap).", "Measured on Mn2Ga (D022, I4/mmm): saturation moment per atom 0.47 μB."], "structure": {"cell": {"a": 2.868, "c": 10.588}, "sites": [["Mn", "4e", 0, 0, 0.3333], ["Ga", "2a", 0, 0, 0]], "relaxed_in": "r²SCAN", "before_relaxation": {"source": "a calculated one from the Alexandria database", "space_group": "I4/mmm", "cell": {"a": 2.802, "c": 8.975}, "sites": [["Mn", "4e", 0, 0, 0.3232], ["Ga", "2a", 0, 0, 0]]}}, "notes_on_the_results": {"notes": ["Another structure of this formula, one built by analogy with a form of Ni₂Ga, in space group P3m1, lies 34 meV per atom below the crystal. That structure has a formation energy of −0.176 eV per atom and 14.3 Å³ per atom, and is listed with 6 atoms in its primitive cell. On its own mesh of k-points, that structure's gap is zero in r²SCAN."]}, "run_times": {"relaxation_and_ground_state": ["The learned potential PET-OMat, first guess at the structure, which DFT may not use (3 atoms): 7 s on 4 vCPUs (AMD EPYC).", "r²SCAN single point, 23 runs (spin-polarised): from 4 s (3 atoms, 243 k-points) to 10 s (6 atoms, 576 k-points, light settings) on 4 vCPUs (AMD EPYC), summing to 2.8 min.", "r²SCAN single point, 2 runs (12 atoms, spin-polarised): 8 s (288 k-points, light settings) and 26 s (1,600 k-points) on 16 vCPUs (AMD EPYC).", "r²SCAN relaxation, 4 runs (3 atoms, spin-polarised): from 11 s (972 k-points, 6 steps) to 25 s (972 k-points, 11 steps) on 4 vCPUs (AMD EPYC), summing to 61 s.", "r²SCAN relaxation, 5 runs (spin-polarised): from 9 s (12 atoms, 240 k-points, 2 steps) to 32 s (3 atoms, 6,400 k-points, 7 steps) on 16 vCPUs (AMD EPYC), summing to 86 s.", "r²SCAN single point with band energies (3 atoms, 6,400 k-points, bands at 387 k-points, spin-polarised): 17 s on 16 vCPUs (AMD EPYC).", "Together these used 52 vCPU-minutes."]}}